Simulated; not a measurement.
{"formula": "Ag2GaAlSe4", "space_group": "I-4", "property": "point defect", "of": {"defect": "Al on Ga's site"}, "method": {"name": "r²SCAN+rVV10 supercell at one k-point, searched from several starting structures in PBEsol, corrected for its size, and set against HSE06's band edges", "program": "VASP 6.6.1, with our DFT code for the band edges and the permittivity, and pydefect 0.10.1 for the correction", "known_error": "This sort of defect wasn't checked systematically, but donors' levels deeper than 0.1 eV were 0.4 eV from measured ones on average, and anion vacancies' 0.6 eV; formation energies were 0.5 eV off for Schottky and Frenkel pairs, nearly all in halides, and a like calculation of neutral oxygen vacancies was 0.8 eV off."}, "notes": ["Charges from +2 to −2 were calculated, in a supercell of 48 atoms whose images lie 10.9 Å apart. There, at one mean-value k-point, away from Γ, VASP relaxed 15 defect structures with PBEsol, and then, with r²SCAN+rVV10, the best at each charge that the defect held. A relaxation stops, often at its first step in the second functional, once it is predicted to gain under 4 meV more in the first or 8 meV in the second, and that gain is counted. One that runs out of steps may have up to 50 meV left. The size correction (after Kumagai and Oba) uses a static permittivity of 9.2 to 9.4 by axis.", "An electron that might trap itself beside it wasn't sought. Only the nearest neighbours are listed, so longer bonds may be left out.", "The remaining notes are on the crystal's structure and ground state.", "r²SCAN+rVV10 puts Cu's and Ag's filled d levels too high, so such a compound's gap is typically 0.6 to 1.1 eV too narrow, and can close."], "structure": {"cell": {"a": 5.985, "c": 10.886}, "sites": [["Ag", "2a", 0, 0, 0], ["Ag", "2c", 0, 0.5, 0.25], ["Ga", "2b", 0, 0, 0.5], ["Al", "2d", 0, 0.5, 0.75], ["Se", "8g", 0.2163, 0.2509, 0.6259]], "relaxed_in": "r²SCAN+rVV10", "starting_structure": "a calculated one from the Open Quantum Materials Database"}, "values": {"host_band_gap_eV": 1.88, "stable_charges": [0], "transition_levels": [], "formation_energy_with_fermi_level_at_valence_band_top_eV": {"0": -0.02}, "formation_energy_with_fermi_level_in_mid_gap_eV": -0.02, "growth_for_these_energies": {"favours_the_defect": "most", "chemical_potentials_from_elements_at_0_K_eV": {"Al": -1.55, "Ga": -0.77}, "in_equilibrium_with": ["solid AgAlSe₂ from the Materials Project", "solid AgGaSe₂ from the Materials Project"]}}, "ground_state": {"method": "r²SCAN+rVV10", "program": "our DFT code", "energy_above_hull_meV_per_atom": 1, "magnetic_order": "none"}, "notes_on_the_results": {"notes": ["Aligned by the mean electrostatic potential, HSE06's valence-band top lies 0.38 eV below r²SCAN+rVV10's, and its conduction-band bottom 0.23 eV above r²SCAN+rVV10's, whose gap is 1.27 eV with the supercell's settings. Unless it is said below, a deep level stays put while those edges move, so its depth changes by that edge's shift.", "The defect is neutral at every Fermi level, with no level in the gap.", "At a charge of 0, it has 4 Se at 2.39 Å, where Ga had 4 Se at 2.41 Å.", "These energies put the crystal 1 meV per atom above its competing phases of other formulas, which is within the functional's error, so it is taken as level with them, which narrows the chemical potentials' range or fixes them.", "When neutral it costs about nothing, so it mixes freely with the host."]}, "run_times": {"this_property": ["Our DFT code, r²SCAN single point, 2 runs (8 atoms): 8 s (4×4×4 k-mesh) and 15 s (200 k-points) on 4 vCPUs (AMD EPYC).", "Our DFT code, r²SCAN single point with band energies, 3 runs (8 atoms): from 9 s (4×4×4 k-mesh, bands at 3 k-points) to 21 s (4×4×4 k-mesh, bands at 62 k-points) on 4 vCPUs (AMD EPYC), summing to 40 s.", "Our DFT code, HSE06 single point with band energies (8 atoms, 75 k-points, bands at 2 k-points): 57 s on 16 vCPUs (AMD EPYC).", "Our DFT code, r²SCAN DFPT Γ-point phonons, permittivity and Born charges with their ground state (8 atoms, 128 k-points, further k-points of its own for the field's response): 78 s on 16 vCPUs (AMD EPYC).", "pydefect, finite-size charge corrections, 12 runs: 2 to 4 s each on 4 vCPUs, summing to 27 s.", "Its runs, timed or not, include those on the perfect crystal, and any on an element, but not those behind its hull of competing phases."]}}